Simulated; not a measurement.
{"film": "amorphous Ga₂O₃", "defect": "an oxygen vacancy", "method": "Plane-wave PAW DFT in VASP 6.6.1, with the potentials In_d, Ga_d_GW, Zn, O and H, at 450 eV, in a periodic amorphous cell of about 72 metal atoms, made self-consistent at the one k-point (¼, ¼, ¼). Each run begins with a rough one in PBEsol, which in a charged cell gives a BRMIX warning, as it starts from neutral atoms. Every run is a single point at a structure that r²SCAN relaxed in our DFT code, in a cell that a learned potential had quenched. A defect's structure is a minimum from a search about one site. It needn't be the lowest there, nor its charge the stable one. The cell has one defect for about 100 O, and a uniform background cancels any charge. Its O are matched to the perfect film's by the least movement, which also names any vacant site, and a distance from the defect is from the nearest of that site and its H. r²SCAN and LAK are meta-GGAs, and HSE06 is a screened hybrid. A hyperfine coupling, as ESR or ENDOR sees it, is between the cell's one unpaired electron and a nucleus, with the atoms at rest, scalar relativity and no spin–orbit coupling. It has an isotropic (Fermi contact) part and a dipolar one, and its principal values include both. The core's polarisation is included for O, and left out for the metals. The nuclear g-factors are 5.586 for ¹H, −0.758 for ¹⁷O, 1.231 for ¹¹⁵In, 1.344 for ⁶⁹Ga and 0.350 for ⁶⁷Zn, from PySCF's table. An atom's spin is that within its own sphere, so the atoms' spins add up to less than one, and H's small sphere holds only about 37% of a neutral H atom's. The spread is the share of the atoms over which the spin lies, by the participation ratio of their spins' sizes. The pattern's standard deviation is that in field of all the ESR lines together, resolved splittings included, from the couplings of all the cell's In, Ga and H, taken as those isotopes, over all directions, at a g of 2 and in a much greater field. It isn't one line's width, and where one nucleus gives most of it, ESR may see separate lines. In, Ga and Zn count as bonded to O within 2.65, 2.35 and 2.5 Å, and to H within 2.45, 2.2 and 2.25, and H to O within 1.3.", "film's_making": "The film is modelled by 8 cubic, periodic and stoichiometric cells of 180 atoms, with no surface and no hydrogen of their own. A learned potential cooled each from a melt, at 10 K/ps from 1,900 to 700 K, at no pressure. r²SCAN relaxed the cells to zero pressure, though a cube keeps a shear stress of about 1 GPa, and aged them: it put a vacancy (neutral, and +2) or a proton at each O, or a hydride beside each metal atom, relaxed, undid that and relaxed again, and kept any form that was over 0.04 eV lower with no O–O or metal–metal bond. A wider search can still find lower ones. A sputtered or ALD film isn't made so, and its structure may differ.", "known_errors": "Such a form is almost never the stable one, and many sites have none. Of about 2,100, 99% lay over the mean of the two neighbouring charges in HSE06, and a neutral H atom by 1.7 to 3.2 eV. In eight small radicals in r²SCAN, each element's largest principal values were on average within 3% of those of PySCF with all electrons. In another, whose spin lies in a p orbital of O, r²SCAN's isotropic part there was 50% too large, and HSE06's 4%. At a Zn with spin in its d shell, the core's term that is left out can exceed the isotropic coupling. In six defects' cells in r²SCAN, four k-points moved the largest isotropic coupling by at most 3%, though in three the gap closed, so a larger cell, which wasn't tried, might not hold the electron so. LAK's and HSE06's values are at r²SCAN's structure, and would differ at their own. No second code has repeated a film.", "lab_check": "Against the largest principal values at ten nuclei, of interstitial Zn in ZnSe, H in CaF₂, muonium in MgO and the radicals ZnH, GaO and InO, HSE06's median miss was 5%, with eight within 30%, which passes our bars of 15% and three quarters. r²SCAN's was 5%, and LAK's 6%. But the only Ga and In among them, in GaO and InO, were 46 and 68% too small in HSE06, 30 and 44% in r²SCAN, and 10 and 12% in LAK. We found no measured coupling of a vacancy, or in a film.", "series": "Hyperfine couplings: oxygen vacancies in amorphous Ga₂O₃", "cell": {"name": "cell 6, site 112, from a later search", "atoms_with_no_defect": "Ga72 O108", "side_Å": 12.91, "film's_density_g/cm³": 5.26}, "charge": "+1", "metals_about_the_vacant_site_in_the_perfect_film": "Ga3", "atoms_within_4_Å_of_the_defect_or_described_below,_by_their_numbers_in_this_cell,_xyz_in_Å": "the vacant site: 0.00 0.00 0.00; Ga 4: -0.36 1.49 1.07; Ga 16: 1.66 -1.41 -0.04; Ga 10: -1.09 -1.10 -1.65; O 84: 0.40 -2.06 -1.11; O 129: 1.92 -1.06 1.71; O 128: -0.04 -0.05 -2.81; O 104: -2.23 1.55 1.05; O 105: 2.64 -0.36 -1.22; O 73: -2.48 0.10 -1.60; O 109: -1.13 -1.02 2.55; O 177: 0.82 1.34 2.53; Ga 33: -3.22 0.45 0.04; Ga 6: 1.82 -0.08 -2.86; Ga 20: 2.52 0.61 2.26; O 91: -2.01 -2.67 -1.25; O 85: 0.08 2.73 -2.32; O 149: -0.47 3.37 1.34; O 141: -3.37 -1.26 0.73; O 112: 2.56 2.47 -1.12; Ga 51: 0.07 -2.18 3.16; Ga 24: -0.74 1.55 -3.45; Ga 21: 0.13 1.94 4.16; Ga 67: -2.28 3.78 1.15", "electrons": "one more than O²⁻, OH⁻, H⁻ and H₂ need", "spin's_spread": {"r²SCAN": 0.02, "LAK": 0.022, "HSE06": 0.019}, "atom_with_the_most_spin_in_its_sphere": {"r²SCAN": "Ga 4", "LAK": "Ga 4", "HSE06": "Ga 4"}, "nuclei,_which_are_any_H_and_the_atoms_with_the_most_spin_or_contact_density": [{"nucleus": "⁶⁹Ga of atom 4", "neighbours": "O at 1.87, 1.88 and 1.90 Å; nearest metal Ga at 2.99 Å", "from_the_defect_Å": 1.87, "in_the_perfect_film": "O at 1.83, 1.86, 1.86 and 1.92 Å; nearest metal Ga at 2.97 Å", "moved_from_there_Å": 0.31, "spin_in_s,_p_and_d": {"r²SCAN": "0.159 0.125 0.005", "LAK": "0.161 0.121 0.004", "HSE06": "0.163 0.125 0.008"}, "isotropic_coupling_MHz": {"r²SCAN": 3100, "LAK": 3201, "HSE06": 3137}, "principal_values_MHz": {"r²SCAN": [3022, 3023, 3254], "LAK": [3120, 3122, 3363], "HSE06": [3058, 3059, 3295]}}, {"nucleus": "¹⁷O of atom 104", "neighbours_(and_how_many_O_each_metal_has)": "Ga at 1.80 Å (4 O), Ga at 1.87 Å (3 O), Ga at 2.23 Å (5 O)", "from_the_defect_Å": 2.91, "in_the_perfect_film": "Ga at 1.80 Å (4 O), Ga at 1.86 Å (4 O), Ga at 2.10 Å (5 O)", "moved_from_there_Å": 0.14, "spin_in_s,_p_and_d": {"r²SCAN": "0.006 0.086 0.000", "LAK": "0.006 0.091 0.000", "HSE06": "0.006 0.084 0.000"}, "isotropic_coupling_MHz": {"r²SCAN": -52.1, "LAK": -54.4, "HSE06": -50.0}, "principal_values_MHz": {"r²SCAN": [-34.2, -34.9, -87.3], "LAK": [-37.3, -37.5, -88.5], "HSE06": [-32.4, -33.3, -84.5]}}, {"nucleus": "¹⁷O of atom 177", "neighbours_(and_how_many_O_each_metal_has)": "Ga at 1.87 Å (4 O), Ga at 1.87 Å (4 O), Ga at 1.88 Å (3 O)", "from_the_defect_Å": 2.98, "in_the_perfect_film": "Ga at 1.86 Å (4 O), Ga at 1.87 Å (4 O), Ga at 1.88 Å (4 O)", "moved_from_there_Å": 0.09, "spin_in_s,_p_and_d": {"r²SCAN": "0.008 0.056 0.000", "LAK": "0.008 0.059 0.000", "HSE06": "0.009 0.053 0.000"}, "isotropic_coupling_MHz": {"r²SCAN": -78, "LAK": -78, "HSE06": -77}, "principal_values_MHz": {"r²SCAN": [-66, -66, -101], "LAK": [-67, -67, -100], "HSE06": [-65, -66, -99]}}, {"nucleus": "⁶⁹Ga of atom 21", "neighbours": "O at 1.83, 1.84, 1.85 and 1.87 Å; nearest metal Ga at 3.03 Å", "from_the_defect_Å": 4.59, "in_the_perfect_film": "O at 1.82, 1.84, 1.84 and 1.88 Å; nearest metal Ga at 3.03 Å", "moved_from_there_Å": 0.05, "spin_in_s,_p_and_d": {"r²SCAN": "0.003 0.003 0.002", "LAK": "0.003 0.003 0.002", "HSE06": "0.003 0.003 0.001"}, "isotropic_coupling_MHz": {"r²SCAN": 60.9, "LAK": 55.5, "HSE06": 51.9}, "principal_values_MHz": {"r²SCAN": [57.8, 58.2, 66.8], "LAK": [52.2, 52.5, 61.7], "HSE06": [49.0, 49.2, 57.6]}}, {"nucleus": "⁶⁹Ga of atom 33", "neighbours": "O at 1.80, 1.83, 1.85 and 1.86 Å; nearest metal Ga at 2.99 Å", "from_the_defect_Å": 3.25, "in_the_perfect_film": "O at 1.80, 1.81, 1.84 and 1.85 Å; nearest metal Ga at 2.96 Å", "moved_from_there_Å": 0.05, "spin_in_s,_p_and_d": {"r²SCAN": "-0.001 -0.001 0.000", "LAK": "-0.001 -0.002 0.000", "HSE06": "-0.001 -0.001 0.000"}, "isotropic_coupling_MHz": {"r²SCAN": -15.5, "LAK": -21.9, "HSE06": -15.8}, "principal_values_MHz": {"r²SCAN": [-14.2, -16.1, -16.3], "LAK": [-20.4, -22.2, -23.0], "HSE06": [-14.7, -16.3, -16.5]}}, {"nucleus": "⁶⁹Ga of atom 67", "neighbours": "O at 1.86, 1.87, 1.92, 1.92 and 2.23 Å; nearest metal Ga at 2.99 Å", "from_the_defect_Å": 4.56, "in_the_perfect_film": "O at 1.84, 1.90, 1.94, 1.97 and 2.10 Å; nearest metal Ga at 2.97 Å", "moved_from_there_Å": 0.2, "spin_in_s,_p_and_d": {"r²SCAN": "0.001 0.000 0.000", "LAK": "0.001 0.000 0.000", "HSE06": "0.001 0.000 0.000"}, "isotropic_coupling_MHz": {"r²SCAN": 24.5, "LAK": 19.9, "HSE06": 20.6}, "principal_values_MHz": {"r²SCAN": [23.6, 24.2, 25.6], "LAK": [19.0, 19.7, 21.1], "HSE06": [19.7, 20.3, 21.8]}}], "ESR_pattern's_standard_deviation_mT": {"whole": {"r²SCAN": 123.9, "LAK": 128.0, "HSE06": 125.4}, "without_the_nucleus_that_adds_most": {"r²SCAN": 2.8, "LAK": 2.7, "HSE06": 2.4}}, "run_times": ["r²SCAN single point with spin, and hyperfine couplings, in VASP (179 atoms): 1,169 s on 16 vCPUs (AMD EPYC).", "LAK single point with spin, and hyperfine couplings, in VASP (179 atoms): 1,979 s on 16 vCPUs (AMD EPYC).", "HSE06 single point with spin, and hyperfine couplings, in VASP (179 atoms): 3,598 s on 32 vCPUs (Intel Xeon)."]}